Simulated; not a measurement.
{"formula": "V2RuN", "space_group": "R3m", "property": "optical response and colour of a metal", "method": {"name": "r²SCAN", "program": "dft", "known_error": "In our tests on 21 metals, its reflectance near 633 nm missed the measured one by 4 percentage points in the median, but by 19 to 28 in copper, TiN and AuAl₂, and in an earlier test by 38 in VN."}, "notes": ["The spectrum is that of independent particles, without local fields or spin–orbit coupling. The free electrons' damping isn't calculated, but taken as 0.1 eV. The transitions between bands are smeared by 0.1 eV, and their lifetimes, which would smooth peaks and dips, are left out.", "A reflectance is a flat surface's at normal incidence, and the colour is that of its mirror reflection in daylight. They and ε are means over polarisations. The film is free-standing and has that mean ε, and the sunlight is AM1.5G. The sphere is far smaller than the wavelength, and a value for a range is a mean over photon energy.", "The lowest plasmon is taken as the first energy at which ε₁ rises through zero with an ε₂ under 2, or under 5 if that zero is sharp. The strongest peak of energy loss can lie far higher. Over 8 eV ε₁ often grazes zero, so the plasmon can be many eV wide, and another zero could have counted. Its energy hasn't been tested against measurement."], "values": {"unscreened_plasma_energy_of_free_electrons_eV": 4.05, "least_unscreened_plasma_energy_over_polarisations_eV": 3.61, "polarisation_of_plasmon_and_onset": "across c", "lowest_plasmon_eV": 12.23, "interband_onset_eV": null, "reflectance_percent": {"450 nm": 69, "550 nm": 67, "633 nm": 70, "650 nm": 70}, "permittivity_at_633_nm": {"ε1": -7.6, "ε2": 53}, "interband_ε2": {"0.5 eV": 49, "0.75 eV": 66, "1 eV": 62, "1.25 eV": 48, "1.5 eV": 52, "2 eV": 49, "3 eV": 24, "5 eV": 8.5}, "plasmonic_quality_−ε1/ε2_at_633_nm": 0.14, "colour_CIELAB": {"L*": 86, "a*": 1, "b*": 0, "C*": 2}, "sunlight_absorbed_by_an_opaque_piece_percent": 33, "daylight_through_a_10_nm_film_percent": 8, "width_of_hyperbolic_range_eV": 0.0, "absorption_of_a_small_sphere_in_water_um2_per_um3": {"400 to 700 nm": 7.0, "700 to 1350 nm": 2.3}, "mean_interband_ε2_from_800_to_2500_nm": 57}, "structure": {"cell": {"a": 2.823, "c": 19.308}, "sites": [["V", "3a", 0, 0, 0], ["V", "3a", 0, 0, 0.2166], ["Ru", "3a", 0, 0, 0.4392], ["N", "3a", 0, 0, 0.6078]], "relaxed_in": "r²SCAN", "starting_structure": "a calculated one from the Alexandria database"}, "ground_state": {"method": "r²SCAN", "program": "dft", "energy_above_hull_meV_per_atom": 58, "magnetic_order": "none"}, "notes_on_the_results": {"notes": ["The free electrons' plasma energy is 4.05 eV (4.2 across c and 3.6 along c). The plasmon is given for light polarised across c, where the crystal conducts best. That polarisation's ε₁ first rises through zero at 0.44 eV, but with an ε₂ of 45 that is too damped to count as a plasmon. The lowest zero that is sharp, or has little loss, is the plasmon at 12.23 eV.", "Up to 8 eV, the mean ε₂ of the transitions between bands has local peaks of 65 at 0.8 eV and 60 at 1.8 eV. For light polarised across c, the ε₂ of the transitions between bands is already over 1 at 0.3 eV, the lowest energy that is looked at, so no onset is given. A clear window, in which it stays under 1 just above the plasmon, is looked for only where the plasmon lies under 5 eV.", "At 633 nm, depending on the polarisation, it reflects 71% across c and 69% along c, a contrast of 2 points.", "The absorption of a small sphere of it in water has no strong, clear peak between 0.5 and 5 eV, but rises to 60 μm² per μm³ by 5 eV. The sphere's plasmon needs ε₁ near −3.5 and a small ε₂.", "From 0.33 eV to 0.43 eV, ε₁ is negative for one polarisation and positive for another, and that is the widest of several such stretches. But to count as hyperbolic it has to be larger in size than ε₂ in both, and no such range is 0.05 eV wide. Within that stretch it comes nearest at 0.38 eV, where ε is −32 + 47i across c and 36 + 58i along c."]}, "run_times": {"this_property": ["r²SCAN single point with independent-particle optics (4 atoms, 1,350 k-points, 57 bands, k·p interpolation between the k-points): 39 s on 4 vCPUs (AMD EPYC)."]}}